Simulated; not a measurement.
{"formula": "LaB6", "space_group": "Pm-3m", "property": "the elastic constants, and the bulk, shear and Young's moduli", "method": {"name": "small strains, starting from the crystal as relaxed in r²SCAN", "program": "our DFT code", "run_in": "r²SCAN", "as_run": ["Our DFT code strained the relaxed crystal, in r²SCAN."], "in_general": "The cell is strained slightly along each independent direction, its atoms are relaxed, and the elastic constants are read from the stresses, in the ground state's own method and magnetic order. The moduli are Hill's means for a dense polycrystal at 0 K. They say how a perfect crystal gives at first, and nothing of when it yields or breaks. Our DFT code, VASP or ABINIT gives the forces and stresses, and our own scripts fit the constants to them. Outside our DFT code they also relax the atoms, and they correct VASP's stress for its cutoff."}, "notes": ["Our DFT code strained the relaxed crystal, in r²SCAN."], "structure": {"cell": {"a": 4.153}, "sites": [["La", "1a", 0, 0, 0], ["B", "6f", 0.2, 0.5, 0.5]], "relaxed_in": "r²SCAN", "starting_structure": "a measured one from the Crystallography Open Database"}, "values": {"bulk_modulus_in_GPa": 181, "shear_modulus_in_GPa": 140, "Young's_modulus_in_GPa": 334}, "notes_on_the_results": {"notes": ["Elastic constants in GPa (atoms relaxed under strains of about 2%): C₁₁ = 493, C₁₂ = 24.6, C₄₄ = 97.9.", "A polycrystal, by Hill's mean: bulk modulus 181 GPa, shear modulus 140 GPa, Young's modulus 334 GPa, Poisson's ratio 0.19."]}, "run_times": {"this_calculation": ["Our DFT code, r²SCAN relaxation in a fixed cell for the elastic constants, 2 runs (7 atoms, 16×16×16 k-mesh, 5 steps): 17 to 21 s each on 16 vCPUs (AMD EPYC)."]}}